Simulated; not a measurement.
{"formula": "Mg5CdO6", "space_group": "C2/m", "property": "Bader charges", "method": {"name": "r²SCAN, with Bader's analysis of the density", "program": "our DFT code", "known_error": "In our tests on over 100 crystals, our DFT code's and VASP's mean charges of an element differed by 0.01 e in the median, and by about 0.3 e at most, in perchlorates, where our DFT code's match a calculation with all the electrons."}, "notes": ["A Bader charge is not an oxidation state: in a salt it's usually smaller, and in an alloy it also counts how the atoms share the space.", "Our own script averages the atoms' charges, and gives any maximum of the density on a bond between two like atoms of a non-metal or metalloid to those atoms.", "The remaining notes are on the crystal's structure and ground state.", "The gap in r²SCAN is typically 20 to 30% too narrow, by our tests."], "values": {"mean_charges_e": {"Mg": 1.75, "Cd": 1.2, "O": -1.66}, "mean_basin_volumes_Å3": {"Mg": 4.6, "Cd": 12.8, "O": 14.0}}, "structure": {"cell": {"a": 5.284, "b": 9.145, "c": 5.275, "beta": 109.63}, "sites": [["Mg", "2a", 0, 0, 0], ["Mg", "4g", 0, 0.3331, 0], ["Mg", "4h", 0, 0.1675, 0.5], ["Cd", "2d", 0, 0.5, 0.5], ["O", "4i", 0.2371, 0, 0.7657], ["O", "8j", 0.2373, 0.1761, 0.2434]], "relaxed_in": "r²SCAN", "starting_structure": "a calculated one from the Alexandria database"}, "ground_state": {"method": "r²SCAN", "program": "our DFT code", "energy_above_hull_meV_per_atom": 55, "magnetic_order": "none"}, "run_times": {"this_property": ["Our DFT code, r²SCAN single point with Bader charges (12 atoms, 288 k-points): 15 s on 4 vCPUs (Intel Xeon)."]}}